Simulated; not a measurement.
{"series": "Loss of OiPr from Hf(OiPr)ₙCl₄₋ₙ as a radical, in the gas", "what_changes": "the number of OiPr ligands, n", "about": "These values are gathered from the members' own records, and the series may have further members that aren't given here. A pair of members is compared in the methods that have both. The methods disagree on it if two put it in opposite orders, each by more than any stated margin, and it's otherwise too close to tell if one is within that margin. Signs are counted likewise. A percentage is null where the mean size is within the margin. Agreement between methods doesn't show that they're right.", "quantities": [{"quantity": "the reaction's enthalpy at 298 K, in kJ/mol", "methods_and_checks": ["Single points, in Gaussian bases, on PBE0-D3(BJ) structures, with shared vibrational and spin–orbit terms. CCSD(T) is in a triple-zeta basis, with MP2's correction to quadruple zeta. A member may never have been made. The check that follows covers only the members that are marked as within it. On 30 measured transition metals' bond enthalpies (nearly all to F, Cl or methyl, and none of them to Zr or Hf), ωB97M-V is off by a mean of 18 kJ/mol (4.8%), and passes the marks that were set beforehand."], "members": [{"member": "HfCl3(OiPr)", "ωB97M-V": 518.8, "PBE0-D3(BJ)": 504.0, "r²SCAN-D4": 502.9, "ωB97M(2)": 529.0, "CCSD(T)": 537.9}, {"member": "HfCl2(OiPr)2", "ωB97M-V": 511.7, "PBE0-D3(BJ)": 495.1, "r²SCAN-D4": 492.0, "ωB97M(2)": 518.5, "CCSD(T)": 528.6}, {"member": "HfCl(OiPr)3", "ωB97M-V": 505.3, "PBE0-D3(BJ)": 486.8, "r²SCAN-D4": 481.8, "ωB97M(2)": 508.9, "CCSD(T)": 520.0}, {"member": "Hf(OiPr)4", "ωB97M-V": 497.6, "PBE0-D3(BJ)": 477.4, "r²SCAN-D4": 471.3, "ωB97M(2)": 498.7}], "agreement": {"margin": 4.0, "all methods": {"on_each_member's_sign": {"agree": 4, "disagree": 0}, "on_each_pair's_order": {"agree": 6, "disagree": 0}}, "PBE0-D3(BJ) against ωB97M-V": {"on_each_member's_sign": {"agree": 4, "disagree": 0}, "on_each_pair's_order": {"agree": 6, "disagree": 0}, "mean_difference": -17.5, "mean_absolute_difference_as_percent_of_the_mean_size": 3.4, "mean_absolute_difference_in_changes_between_members_as_percent_of_their_mean_size": 25.9}, "r²SCAN-D4 against ωB97M-V": {"on_each_member's_sign": {"agree": 4, "disagree": 0}, "on_each_pair's_order": {"agree": 6, "disagree": 0}, "mean_difference": -21.3, "mean_absolute_difference_as_percent_of_the_mean_size": 4.2, "mean_absolute_difference_in_changes_between_members_as_percent_of_their_mean_size": 50.0}, "ωB97M(2) against ωB97M-V": {"on_each_member's_sign": {"agree": 4, "disagree": 0}, "on_each_pair's_order": {"agree": 6, "disagree": 0}, "mean_difference": 5.42, "mean_absolute_difference_as_percent_of_the_mean_size": 1.1, "mean_absolute_difference_in_changes_between_members_as_percent_of_their_mean_size": 43.6}, "CCSD(T) against ωB97M-V": {"on_each_member's_sign": {"agree": 3, "disagree": 0}, "on_each_pair's_order": {"agree": 3, "disagree": 0}, "mean_difference": 16.9, "mean_absolute_difference_as_percent_of_the_mean_size": 3.3, "mean_absolute_difference_in_changes_between_members_as_percent_of_their_mean_size": 32.6}}}, {"quantity": "the length of the bond that breaks, in Å", "methods_and_checks": ["Relaxed in PBE0-D3(BJ), in the DFT code. On 33 measured gas-phase bond lengths, PBE0-D3(BJ) is off by a mean of 0.009 Å (0.5%), and passes the marks that were set beforehand."], "members": [{"member": "HfCl3(OiPr)", "PBE0-D3(BJ)": 1.857}, {"member": "HfCl2(OiPr)2", "PBE0-D3(BJ)": 1.879}, {"member": "HfCl(OiPr)3", "PBE0-D3(BJ)": 1.899}, {"member": "Hf(OiPr)4", "PBE0-D3(BJ)": 1.92}]}]}